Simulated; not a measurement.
{"conductor": "Ru2Al3 (Os2Al3 type)", "space_group": "I4/mmm (139)", "shape": "a free-standing (110) film", "atoms_in_the_bare_cut's_repeat": "Al15Ru10", "nominal_thickness_nm_at_r²SCAN's_lattice": 1.09, "series": ["The (110) films of Ru2Al3 (Os2Al3 type)", "Conductors' bare films of about 1.15 nm in thickness"], "about": "The ballistic conductance counts the channels that are open along the current, with the atoms at rest. It's the most that this perfect periodic structure could pass, with ideal contacts, and isn't a resistivity: a real line conducts far less once it's longer than a mean free path, and roughness can scatter its surface's states most.", "method": "Plane-wave PAW DFT in VASP, in r²SCAN, PBEsol, RPBE and PBEsol+SOC, at 450 eV, with the datasets Al and Ru_pv, about 15 Å of vacuum and no dipole correction. The structure is r²SCAN's, and in PBEsol and RPBE it's scaled evenly to that method's own bulk volume, without being relaxed again. PBEsol+SOC adds spin–orbit coupling to PBEsol's converged potential, without further self-consistency. The self-consistent run, which gives the work function, has a Gaussian smearing of 0.06 eV, and k-points that span 60 Å or more. In its fixed potential we took the bands and their slopes at 88 k-points in r²SCAN. Our own script then continued each level linearly across its cell of that mesh, found the chemical potential at 300 K, and averaged the number of open channels over the electrons' energies. The bulk's values are calculated likewise, along the same direction. The nominal thickness is that of a layer that holds the conductor's atoms at the bulk's mean volume for an atom. The excess energy is at 0 K, over as much of the bulk crystal as its atoms make. 1 fΩ m² is 10⁻¹⁵ Ω m², and one quantum is 77.5 µS.", "structure_found_by": "It's a flat cut through the crystal. It keeps r²SCAN's bulk lattice along its plane, in the shortest repeat. PBEsol relaxed all its atoms, both as cut and from a shaken start with no symmetry. The shaken one ended no lower, to within 8 meV, so r²SCAN then relaxed the other. Longer repeats and other packings weren't searched, so it needn't be the lowest form, and a real film might reconstruct or break up. r²SCAN's relaxation has 0.1 eV of smearing, and k-points that span 40 Å or more. With those it also tried a start with parallel moments and one with mixed signs. No moment of 0.1 μB stayed that lowers the cell by 3 meV, so the final runs start with no spin.", "tests": "Our sums gave free electrons' exact conductance within 1% in one, two and three dimensions, but they can miscount at a node or a small gap, usually upwards, unless the mesh there is very fine. Several metals' bulk conductances are within about 1% of those that a second code, our DFT code, gave by another method, and CoSi's and CuAl2's within 3%. A finer mesh moved most tested bulks' by at most about 1%. In seven films, of Cu, Ru, Mo, NiAl, MoP, CoSi and NbAs, a cutoff of 600 eV, 5 Å more vacuum, denser k-points or a finer mesh for the bands moved r²SCAN's conductance by at most 1.1%, its excess energy by 0.4% and its work function by 0.03 eV (0.7%). ", "lab_check": "The conductance hasn't been checked against measurements. The work functions missed our check, on 24 clean faces of ten elements, in films of 1.5 nm or more, against Derry, Kern and Worth's recommended values (as arXiv:1902.07811 quotes them). On average r²SCAN's were 0.28 eV (5.9%) off, PBEsol's 0.20 eV (4.2%) and RPBE's 0.41 eV (8.7%), mostly too low, where our mark was 5%. Their changes between faces were 38 to 43% off, against a mark of 35%, though about 89% had the right sign.", "results": {"r²SCAN": {"ballistic_conductance_along": {"[1-10]": {"in_quanta_of_2e2_over_h_per_nm_of_width": 6.88, "per_area_of_the_cross_section_per_fOhm_m2": 0.49, "the_bulk's_per_fOhm_m2": 0.514, "over_the_bulk's": 0.954, "quanta_with_the_chemical_potential_shifted_by_eV": {"-0.2": 6.02, "-0.1": 6.18, "+0.1": 5.87, "+0.2": 5.25}, "conductivity_over_the_bulk's_if_all_states_had_one_lifetime": 0.671}, "[1-1-1]": {"in_quanta_of_2e2_over_h_per_nm_of_width": 5.48, "per_area_of_the_cross_section_per_fOhm_m2": 0.39, "the_bulk's_per_fOhm_m2": 0.327, "over_the_bulk's": 1.19, "quanta_with_the_chemical_potential_shifted_by_eV": {"-0.2": 4.13, "-0.1": 4.64, "+0.1": 5.18, "+0.2": 5.39}, "conductivity_over_the_bulk's_if_all_states_had_one_lifetime": 0.93}}, "density_of_states_at_the_chemical_potential_per_eV_and_atom_of_the_conductor": 0.407, "the_bulk's_density_of_states": 0.234, "work_function_eV": 4.61, "excess_energy_eV_per_atom": 0.344, "excess_energy_per_nominal_surface_J_m2": 2.22}, "PBEsol": {"lengths_scaled_by": 0.9988, "ballistic_conductance_along": {"[1-10]": {"in_quanta_of_2e2_over_h_per_nm_of_width": 6.75, "per_area_of_the_cross_section_per_fOhm_m2": 0.481, "the_bulk's_per_fOhm_m2": 0.518, "over_the_bulk's": 0.929, "quanta_with_the_chemical_potential_shifted_by_eV": {"-0.2": 7.36, "-0.1": 6.16, "+0.1": 5.7, "+0.2": 4.94}, "conductivity_over_the_bulk's_if_all_states_had_one_lifetime": 0.645}, "[1-1-1]": {"in_quanta_of_2e2_over_h_per_nm_of_width": 5.61, "per_area_of_the_cross_section_per_fOhm_m2": 0.4, "the_bulk's_per_fOhm_m2": 0.331, "over_the_bulk's": 1.21, "quanta_with_the_chemical_potential_shifted_by_eV": {"-0.2": 4.71, "-0.1": 4.76, "+0.1": 5.38, "+0.2": 5.6}, "conductivity_over_the_bulk's_if_all_states_had_one_lifetime": 0.904}}, "density_of_states_at_the_chemical_potential_per_eV_and_atom_of_the_conductor": 0.46, "the_bulk's_density_of_states": 0.255, "work_function_eV": 4.67, "excess_energy_eV_per_atom": 0.352, "excess_energy_per_nominal_surface_J_m2": 2.28}, "RPBE": {"lengths_scaled_by": 1.0128, "ballistic_conductance_along": {"[1-10]": {"in_quanta_of_2e2_over_h_per_nm_of_width": 6.67, "per_area_of_the_cross_section_per_fOhm_m2": 0.469, "the_bulk's_per_fOhm_m2": 0.501, "over_the_bulk's": 0.937, "quanta_with_the_chemical_potential_shifted_by_eV": {"-0.2": 7.12, "-0.1": 5.98, "+0.1": 5.66, "+0.2": 4.99}, "conductivity_over_the_bulk's_if_all_states_had_one_lifetime": 0.657}, "[1-1-1]": {"in_quanta_of_2e2_over_h_per_nm_of_width": 5.43, "per_area_of_the_cross_section_per_fOhm_m2": 0.382, "the_bulk's_per_fOhm_m2": 0.322, "over_the_bulk's": 1.19, "quanta_with_the_chemical_potential_shifted_by_eV": {"-0.2": 4.64, "-0.1": 4.47, "+0.1": 5.29, "+0.2": 5.41}, "conductivity_over_the_bulk's_if_all_states_had_one_lifetime": 0.903}}, "density_of_states_at_the_chemical_potential_per_eV_and_atom_of_the_conductor": 0.469, "the_bulk's_density_of_states": 0.265, "work_function_eV": 4.44, "excess_energy_eV_per_atom": 0.295, "excess_energy_per_nominal_surface_J_m2": 1.86}, "PBEsol+SOC": {"lengths_scaled_by": 0.9988, "ballistic_conductance_along": {"[1-10]": {"in_quanta_of_2e2_over_h_per_nm_of_width": 6.69, "per_area_of_the_cross_section_per_fOhm_m2": 0.477, "the_bulk's_per_fOhm_m2": 0.51, "over_the_bulk's": 0.934, "quanta_with_the_chemical_potential_shifted_by_eV": {"-0.2": 7.35, "-0.1": 6.0, "+0.1": 5.61, "+0.2": 4.82}, "conductivity_over_the_bulk's_if_all_states_had_one_lifetime": 0.613}, "[1-1-1]": {"in_quanta_of_2e2_over_h_per_nm_of_width": 5.19, "per_area_of_the_cross_section_per_fOhm_m2": 0.37, "the_bulk's_per_fOhm_m2": 0.318, "over_the_bulk's": 1.16, "quanta_with_the_chemical_potential_shifted_by_eV": {"-0.2": 4.36, "-0.1": 4.53, "+0.1": 4.95, "+0.2": 5.2}, "conductivity_over_the_bulk's_if_all_states_had_one_lifetime": 0.789}}, "density_of_states_at_the_chemical_potential_per_eV_and_atom_of_the_conductor": 0.467, "the_bulk's_density_of_states": 0.257}}, "agreement_on_the_conductance_per_area": {"[1-10]": {"range_across_methods_as_percent_of_their_mean": 4, "it_is": "below the bulk's in every method"}, "[1-1-1]": {"range_across_methods_as_percent_of_their_mean": 8, "it_is": "above the bulk's in every method"}}, "inside_the_film": {"about": "In r²SCAN. The shares of the conductance along [1-10] weigh each state by its projections on the atoms' spheres, which favour d orbitals.", "layers": 5, "spacings_of_the_top_layers_in_the_bulk_and_here_A": [[2.175, 2.164], [2.175, 2.174], [2.175, 2.174]], "percent_of_the_conductance_by_layer_from_the_top": [["Al3Ru2", 31.2], ["Al3Ru2", 13.0], ["Al3Ru2", 11.5], ["Al3Ru2", 13.0], ["Al3Ru2", 31.2]]}, "structure_in_r²SCAN": {"repeat_A": [[4.3502, 0.0, 0.0], [2.1751, 7.1392, 0.0]], "currents'_directions": {"[1-10]": [1.0, 0.0, 0.0], "[1-1-1]": [0.291, 0.957, 0.0]}, "atoms_A": [["Ru", 4.35, 5.645, 7.535], ["Ru", 2.175, 1.494, 7.535], ["Al", 4.35, 2.827, 7.439], ["Al", 2.175, 4.312, 7.439], ["Al", 0.0, 0.0, 7.612], ["Ru", 2.175, 5.6, 9.686], ["Ru", 4.35, 1.539, 9.686], ["Al", 2.175, 2.777, 9.663], ["Al", 4.35, 4.362, 9.663], ["Al", 2.175, 0.0, 9.682], ["Ru", 4.35, 5.616, 11.85], ["Ru", 2.175, 1.523, 11.85], ["Al", 4.35, 2.78, 11.85], ["Al", 2.175, 4.359, 11.85], ["Al", 0.0, 0.0, 11.85], ["Ru", 2.175, 5.6, 14.014], ["Ru", 4.35, 1.539, 14.014], ["Al", 2.175, 2.777, 14.037], ["Al", 4.35, 4.362, 14.037], ["Al", 2.175, 0.0, 14.018], ["Ru", 4.35, 5.645, 16.165], ["Ru", 2.175, 1.494, 16.165], ["Al", 4.35, 2.827, 16.261], ["Al", 2.175, 4.312, 16.261], ["Al", 0.0, 0.0, 16.088]]}, "run_times": ["r²SCAN relaxation of a bulk crystal, in VASP, 2 runs (5 atoms): 352 to 888 s each on 16 vCPUs (Intel Xeon).", "r²SCAN bands of a bulk crystal, in VASP (5 atoms): 6,323 s on 32 vCPUs (AMD EPYC).", "PBEsol relaxation of a bulk crystal, in VASP, 2 runs (5 atoms): 86 to 304 s each on 16 vCPUs (AMD EPYC, Intel Xeon).", "PBEsol bands of a bulk crystal, in VASP (5 atoms): 2,374 s on 32 vCPUs (AMD EPYC).", "RPBE relaxation of a bulk crystal, in VASP, 2 runs (5 atoms): 254 to 398 s each on 16 vCPUs (AMD EPYC).", "RPBE bands of a bulk crystal, in VASP (5 atoms): 2,535 s on 32 vCPUs (AMD EPYC).", "PBEsol bands with spin–orbit coupling of a bulk crystal, in VASP (5 atoms): 25,404 s on 32 vCPUs (AMD EPYC).", "PBEsol relaxation of a film, in VASP, 2 runs (25 atoms): 308 to 637 s each on 32 vCPUs (AMD EPYC, Intel Xeon).", "r²SCAN relaxation of a film, in VASP (25 atoms): 481 s on 32 vCPUs (AMD EPYC).", "r²SCAN single point of a film, in VASP, 2 runs (25 atoms): 681 to 1,650 s each on 32 vCPUs (AMD EPYC).", "r²SCAN bands of a film, in VASP (25 atoms): 2,991 s on 32 vCPUs (AMD EPYC).", "r²SCAN single point of a bulk crystal, in VASP (5 atoms): 2,032 s on 16 vCPUs (AMD EPYC).", "PBEsol bands of a film, in VASP (25 atoms): 1,017 s on 32 vCPUs (AMD EPYC).", "PBEsol single point of a bulk crystal, in VASP (5 atoms): 258 s on 16 vCPUs (Intel Xeon).", "RPBE bands of a film, in VASP (25 atoms): 1,043 s on 32 vCPUs (AMD EPYC).", "RPBE single point of a bulk crystal, in VASP (5 atoms): 938 s on 16 vCPUs (AMD EPYC).", "PBEsol bands with spin–orbit coupling of a film, in VASP (25 atoms): 3,416 s on 32 vCPUs (AMD EPYC)."]}